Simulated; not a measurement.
{"formula": "La4Y3", "space_group": "Immm", "property": "orbital make-up of the electronic states", "method": {"name": "r²SCAN, with Löwdin's projections of the states", "program": "our DFT code", "known_error": "In our tests on 61 crystals, our DFT code and VASP agreed within 0.05 eV on a centre and 1 point on a share nine times in ten, but another choice of orbitals often changes a share by 10 to 60% of itself, and typically moves a centre by 0.1 eV, or by 0.3 for an early metal's d and 0.7 for a metal's p."}, "notes": ["Our DFT code projects the states on free atoms' orbitals, made orthogonal by Löwdin's method, and our own script averages over energy, so counts and shares are approximate.", "The remaining notes are on the crystal's structure and ground state.", "r²SCAN can give a metal moments that are too large, or that the real one lacks, and can choose the wrong order."], "caution": "Some of these results are doubtful; see the notes after them.", "values": {"filled_shells": null, "shares_at_the_fermi_level_percent": null}, "structure": {"cell": {"a": 3.726, "b": 5.295, "c": 25.927}, "sites": [["La", "4i", 0, 0, 0.2863], ["La", "4i", 0, 0, 0.4284], ["Y", "2a", 0, 0, 0], ["Y", "4i", 0, 0, 0.1428]], "relaxed_in": "r²SCAN", "starting_structure": "a calculated one from the Alexandria database"}, "ground_state": {"method": "r²SCAN", "program": "our DFT code", "energy_above_hull_meV_per_atom": 32, "magnetic_order": "antiferromagnetic"}, "notes_on_the_results": {"notes": ["A run for this analysis departs from the ground state's: a moment differs by 0.60 μB. So one of the two isn't converged, or they are in different states. For that reason its figures, which follow, don't count as the crystal's values. Filled states per atom, of the shells that this analysis covers, with their centre, and in brackets their mean energies around the 10% and the 90% mark: La 5d, 2.5 electrons at −0.85 eV (−1.86 to −0.15); La 4f, 0.1 electrons at −0.45 eV (−1.23 to −0.06); Y 4d, 1.8 electrons at −0.73 eV (−1.63 to −0.13). Energies are from the Fermi level, and states are counted down to −12 eV, or −17 for La 5d and Y 4d. A shell may have gaps between its marks, and a little weight in a distant band can pull either one far out. The d shells of La and Y are wide enough to take in part of their neighbours' states, so their counts can be too high. The f shell of La is empty in the free atom, so what is counted in it is mixed in from other states, and depends much on the projection.", "A run for this analysis departs from the ground state's: a moment differs by 0.60 μB. So one of the two isn't converged, or they are in different states. For that reason its figures, which follow, don't count as the crystal's values. States at the Fermi level, per eV and per atom of each element: La 5d 1.002, La 4f 0.105 and Y 4d 0.913. So the states there are 51% La 5d, 5% La 4f, 35% Y 4d and 9% in other orbitals. The d shells of La and Y are wide enough to take in part of their neighbours' states, so their shares can be too high. The f shell of La is empty in the free atom, so its share depends much on the projection. All the states, of both spins, per eV and atom: 1.124 at the Fermi level. Below it they average 1.709 over 0.3 eV and 1.440 over 1.5 eV, and above it 1.500 and 1.660. Within 1.5 eV of the Fermi level, and averaged over about 0.1 eV, that density is highest (1.92) at +0.95 eV. It is lowest (0.82) at −1.45 eV.", "The remaining notes are on the crystal's structure and ground state.", "In its magnetic order, a distortion strains the crystal by up to 0.9% and shifts atoms by up to 0.03 Å, which is averaged out in the structure that is given."]}, "run_times": {"this_property": ["Our DFT code, r²SCAN single point with density of states, 2 runs (14 atoms, 400 k-points, 2,268-point k-mesh for the density of states, spin-polarised): 9.2 to 11 min each on 16 vCPUs (AMD EPYC).", "Our DFT code, r²SCAN single point with density of states, 2 runs (14 atoms, 1,350 k-points, 2,268-point k-mesh for the density of states, spin-polarised): 13 min each on 32 vCPUs (AMD EPYC).", "Together these used 19 vCPU-hours."]}}